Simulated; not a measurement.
{"formula": "Ba2CaAl2As4", "space_group": "C2/m", "property": "point defect", "of": {"defect": "As vacancy", "site": ["As", "4i", 0.475, 0, 0.2502]}, "method": {"name": "HSE06 supercell at one k-point, with the atoms held where r²SCAN+rVV10 left them after a search in PBEsol, and corrected for its size", "program": "VASP 6.6.1, with our DFT code for the band gap and the permittivities, and pydefect 0.10.1 for the correction", "known_error": "Seven anion vacancies' levels were 0.5 eV from measured ones on average."}, "notes": ["VASP then ran HSE06 on one of the defect's structures and on the perfect cell, with the atoms held. Those are the states that were stable in r²SCAN or might become so, and the hybrid hasn't tested any other charge. The valence-band top is the perfect cell's highest level, moved by r²SCAN's step from its k-point to the true top, and the gap of 0.8 eV is HSE06's by our DFT code.", "A shallow level's depth isn't the hybrid's own, since the model takes its mass and permittivity from the study in r²SCAN."], "caution": "Some of these results are doubtful; see the notes after them.", "structure": {"cell": {"a": 15.914, "b": 4.129, "c": 7.767, "beta": 109.65}, "sites": [["Ba", "4i", 0.1235, 0, 0.5445], ["Ca", "2a", 0, 0, 0], ["Al", "4i", 0.3296, 0, 0.0231], ["As", "4i", 0.2106, 0, 0.181], ["As", "4i", 0.475, 0, 0.2502]], "relaxed_in": "r²SCAN+rVV10", "starting_structure": "a calculated one from the Alexandria database"}, "values": {"host_band_gap_eV": 0.84, "stable_charges": [1, 0], "further_charges_may_be_stable": true, "transition_levels": [{"charges": "+1/0", "above_valence_band_eV": 0.82, "below_conduction_band_eV": 0.01, "kind": "shallow donor"}]}, "ground_state": {"method": "r²SCAN+rVV10", "program": "our DFT code", "energy_above_hull_meV_per_atom": 5, "magnetic_order": "none"}, "notes_on_the_results": {"notes": ["Charges from +3 to +1 were calculated, in a supercell of 54 atoms whose images lie 11.0 Å apart. There, at one mean-value k-point, away from Γ, VASP relaxed five defect structures with PBEsol, and then, with r²SCAN+rVV10, the best at each charge that the defect held. A relaxation stops, often at its first step in the second functional, once it is predicted to gain under 4 meV more in the first or 8 meV in the second, and that gain is counted. One that runs out of steps may have up to 50 meV left. The size correction (after Kumagai and Oba) uses a static permittivity of 15.1 to 17.9 by axis. Of two sites it is on the one that is lowest at a charge of +3, by 1.31 eV in PBEsol. Its other charges were started only there, and on another site its levels may differ.", "As the Fermi level rises through the gap, the defect's charge goes from +1 to 0. (+1/0) is shallow: no supercell had that charge, and a hydrogen-like model with a calculated band mass of 0.31 free-electron masses binds it by roughly 0.015 eV. No negative state was found to be stable in the gap.", "Counting from the valence-band top, the study from r²SCAN+rVV10's energies, in the same gap, has (+1/0) shallow, about 0.015 eV from the conduction-band bottom by a hydrogen-like model.", "At a charge of +1, its nearest Al (at first 2.39 Å away) moves about 0.25 Å inwards.", "No run was made at a charge of 0, so a deeper state there isn't ruled out. No run was made at a negative charge, since the search stops where PBEsol shows no level of the defect's own for more electrons, so such a state isn't ruled out.", "The remaining notes are on the crystal's structure and ground state.", "At its size, the gap in r²SCAN+rVV10 is typically 20 to 40% too narrow, by our tests, and can be under half the real one."]}, "run_times": {"this_property": ["Our DFT code, r²SCAN single point, 2 runs (9 atoms): 9 s (48 k-points) and 16 s (160 k-points) on 4 vCPUs (AMD EPYC).", "Our DFT code, r²SCAN single point with band energies (9 atoms, 96 k-points, bands at 178 k-points): 15 s on 16 vCPUs (AMD EPYC).", "Our DFT code, r²SCAN single point with band energies, 2 runs (9 atoms, 96 k-points): 19 s (bands at 32 k-points) and 19 s (bands at 26 k-points) on 4 vCPUs (AMD EPYC).", "Our DFT code, HSE06 single point with band energies (9 atoms, 80 k-points, bands at 2 k-points): 2.4 min on 16 vCPUs (AMD EPYC).", "Our DFT code, r²SCAN single point with band energies (9 atoms, 80 k-points, bands at 4 k-points): 10 s on 4 vCPUs (AMD EPYC).", "Our DFT code, r²SCAN DFPT Γ-point phonons, permittivity and Born charges with their ground state (9 atoms, 160 k-points, further k-points of its own for the field's response): 95 s on 16 vCPUs (AMD EPYC).", "pydefect, finite-size charge corrections, 7 runs: 2 s each on 4 vCPUs, summing to 14 s.", "Its runs, timed or not, include those on the perfect crystal, and the semilocal search for the defect's structures."]}}